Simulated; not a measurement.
{"formula": "Rb4La3CeSe8", "space_group": "R-3m", "property": "relaxed structure and formation energy", "method": {"name": "r²SCAN+rVV10", "program": "dft"}, "notes": ["A learned potential took the relaxation's first steps, and DFT finished it. No distortion of lower symmetry was looked for, except any that an order of spins or orbitals brings, so the crystal may be unstable against one.", "The hull is built from a list of measured and predicted phases of these elements, in the same method. Most of those were relaxed by a learned potential and then loosely by DFT, which in a few left the potential's cell as it was.", "A label such as Rb1 counts that element's sites, in the structure's order.", "The formation energy is relative to bcc Rb, double hcp La, fcc Ce and trigonal Se.", "Our list of phases has no other structure of this formula, so none was compared.", "r²SCAN leaves the 4f electron of trivalent Ce at the Fermi level, which can make an insulator a metal. A partly filled 4f shell has several states in r²SCAN, and a calculation can end in one that is up to 0.1 eV per atom above the lowest.", "r²SCAN+rVV10 can choose the wrong magnetic order, or give one to a crystal that really has none.", "The moment on Ce is the spin alone, without the orbital moment, which opposes the spin and is usually larger."], "caution": "Some of these results are doubtful; see the notes after them.", "values": {"formation_energy_eV_per_atom": -2.07, "energy_above_hull_meV_per_atom": 0, "cohesive_energy_eV_per_atom": 4.69, "band_gap_eV": 1.05, "density_g_per_cm3": 4.75, "volume_Å3_per_atom": 33.46, "magnetic_order": "ferromagnetic", "kind_of_order_is_decided_in_this_method": false, "net_moment_μB_per_formula_unit": 1.0, "dimensions_of_bonding": 3, "is_polar": false, "nearest_neighbours_Å": {"Ce–Se": 3.01, "La–Se": 3.03, "Rb–Se": 3.45}, "neighbours": {"Rb1": "6 Se at 3.47 Å [RbSe₆ octahedron, angles 80 to 100°]", "Rb2": "6 Se at 3.45 Å [RbSe₆ octahedron, angles 79 to 101°]", "La": "6 Se at 3.03 Å [LaSe₆ octahedron, angles 85 to 95°]", "Ce": "6 Se at 3.01 Å [CeSe₆ octahedron, angles 86 to 94°]", "Se1": "3 La at 3.03 Å and 3 Rb at 3.45 Å", "Se2": "1 Ce at 3.01 Å, 2 La at 3.03 Å and 3 Rb (2 at 3.45 and 1 at 3.47 Å)"}, "lowest_mixture_of_other_formulas": [{"formula": "RbLaSe2", "space_group": "R-3m", "share_of_atoms": 0.75, "formation_energy_eV_per_atom": -2.088, "structure_is_from": "the Materials Project"}, {"formula": "RbCeSe2", "space_group": "R-3m", "share_of_atoms": 0.25, "formation_energy_eV_per_atom": -2.017, "structure_is_from": "the Materials Project"}], "energy_above_that_mixture_meV_per_atom": 0}, "structure": {"cell": {"a": 8.858, "c": 23.635}, "sites": [["Rb", "3a", 0, 0, 0], ["Rb", "9e", 0.5, 0, 0], ["La", "9d", 0.5, 0, 0.5], ["Ce", "3b", 0, 0, 0.5], ["Se", "6c", 0, 0, 0.2351], ["Se", "18h", 0.1655, 0.8345, 0.5681]], "relaxed_in": "r²SCAN+rVV10", "before_relaxation": {"source": "a calculated one from the Alexandria database", "space_group": "R-3m", "cell": {"a": 8.934, "c": 23.958}, "sites": [["Rb", "3a", 0, 0, 0], ["Rb", "9e", 0.5, 0, 0], ["La", "9d", 0.5, 0, 0.5], ["Ce", "3b", 0, 0, 0.5], ["Se", "6c", 0, 0, 0.2339], ["Se", "18h", 0.1654, 0.8346, 0.5668]]}}, "notes_on_the_results": {"notes": ["Another state ties with parallel spins, which are shown by convention.", "Through its 6 Se, La shares edges with 4 La and 2 Ce. Through its 6 Se, Ce shares edges with 6 La. That count leaves out Rb.", "The magnetic order is undecided, since the lowest states are too close to rank with confidence. The spins lie 8.9 Å or more apart and hardly couple, so they would be paramagnetic at all but the lowest temperatures.", "Whether the band gap is direct is left open, since the calculated cell is nearly 4 copies of a smaller one, whose bands it folds together.", "Beside the open 4f shell of trivalent Ce, the gap in r²SCAN+rVV10 usually opens at the 4f levels, and one of this size was typically a third of HSE06's in our tests."], "on_the_method": {"known_error": "On compounds with a large volume per atom in our tests, it missed measured formation enthalpies by 0.06 eV per atom and volumes by 1.7% on average. Its competing phases and elements may have used any of our builds. Put on one zero, their energies agreed within 0.13 meV per atom in nine of ten, but about one magnetic run in fifty ended in another state."}}, "run_times": {"relaxation_and_ground_state": ["The learned potential PET-MAD, first guess at the structure, which DFT may not use (16 atoms): 10 s on 4 vCPUs (AMD EPYC).", "r²SCAN+rVV10 single point, 3 runs (16 atoms, spin-polarised): from 28 s (16 k-points, light settings) to 1.8 min (25 k-points) on 4 vCPUs (Intel Xeon), summing to 3.0 min.", "r²SCAN+rVV10 single point, 6 runs (spin-polarised): from 29 s (32 atoms, 8 k-points, light settings) to 2.9 min (32 atoms, 64 k-points) on 16 vCPUs, summing to 7.5 min.", "r²SCAN+rVV10 relaxation (16 atoms, 50 k-points, spin-polarised, 6 steps): 4.1 min on 16 vCPUs (Intel Xeon).", "r²SCAN+rVV10 single point (16 atoms, 16 k-points, light settings): 7 s on 4 vCPUs (Intel Xeon).", "r²SCAN+rVV10 single point with band energies, 2 runs (16 atoms, 128 k-points, spin-polarised): 31 s (bands at 20 k-points) and 97 s (bands at 28 k-points) on 16 vCPUs.", "Together these used 3.9 vCPU-hours."]}}